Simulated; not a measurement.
{"material": "amorphous SiO₂/largely crystalline HfO₂ with an oxide layer of 75% Li and 25% Al", "family": "dipole layers between amorphous silica and largely crystalline hafnia", "design": {"dopant": "Al", "codopant": "Li", "share": 75}, "added_cations_1e14_per_cm2": {"Al": 1.81, "Li": 5.44}, "method": "Learned potentials made this structure. NEP89 quenched the two films, and PET-MAD relaxed them, and then, with every mass set to 25 u, melted the middle of the stack at 5000 K, held it at 3200 K for 4.5 ps, cooled it to 1400 K in 9 ps and then to 100 K, and relaxed it. r²SCAN at 500 eV (PAW, Γ point, dipole correction) then relaxed it for up to 12 steps, towards 0.12 eV/Å. Atoms tagged 0 stayed where the potentials put them, and those tagged 2 moved as one body. The undoped stacks' and crystalline oxides' values were calculated beforehand in the DFT code, with the same PAW files. A threshold shift is the vacuum step of a blank, which is the same stack with a layer of HfO₂, less this stack's.", "check_against_measurements": "This method missed its check: for six elements, differences between mean shifts were 0.32 V off, where 0.25 was allowed and predicting no change gives 0.44. That supports a large change's direction, and not its size. The other quantities are unchecked. Measured with Al alone, in other stacks: +40 mV for each 10¹⁴/cm² (Suarez-Segovia et al., IEEE Electron Device Letters), and +0.12 V for 0.56 nm of its oxide (Zheng et al., IEEE Transactions on Electron Devices, 2022). No measured shift was compared for Li.", "limits": "There is no silicon channel, gate metal or fixed charge, and the layer was put at the interface by hand. The potentials have no explicit long-range electrostatics. PET-MAD's energies favour large dipoles more than r²SCAN's do, so it probably exaggerates differences between layers. The slab's free faces can set its gap. The melt's height is fixed by an assumed volume for each oxide, which the added thickness mostly repeats.", "note": "This is one small glass. Its step scatters from glass to glass by 0.6 to 1.2 V, depending on the layer, so only the mean of many is a prediction. A state's shares are as the DFT code divides it among the atoms, and another division would give other shares.", "zero_of_the_shifts": "The blank only adds HfO₂ to HfO₂, which should shift nothing, yet its vacuum step lies 0.26 ± 0.05 V from that of the stack with no layer, for an unknown cause. So the zero of these shifts is unsure by about that much, and those from the blank were mostly more negative than the measured ones.", "threshold_shift_of_all_cells_V": {"mean": -0.633, "standard_error": 0.081, "cells": 126, "mean_from_the_stack_with_no_layer": -0.372}, "r2SCAN": {"vacuum_step_hafnia_less_silica_eV": -1.11, "slab_gap_eV": 4.564, "highest_filled_state_shares": {"Si": 0.0, "O": 0.95, "Hf": 0.05, "Li": 0.0, "Al": 0.0}, "lowest_empty_state_shares": {"Si": 0.0, "O": 0.39, "Hf": 0.61, "Li": 0.0, "Al": 0.0}, "threshold_shift_V": -0.138, "largest_force_left_eV_per_angstrom": 0.452, "dopants": {"Al": {"effective_coordination_number": 3.98, "oxygen_bond_angstrom": 1.76, "share_of_its_oxygens_on_Si": 0.25, "share_of_its_oxygens_on_Hf": 0.75}, "Li": {"effective_coordination_number": 3.22, "oxygen_bond_angstrom": 2.0, "share_of_its_oxygens_on_Si": 0.41, "share_of_its_oxygens_on_Hf": 0.88}}, "Si_O_Si_bridges": 41, "oxygens_on_one_Si": 14, "O_O_bonds": 0}, "structure_from_the_learned_potentials": {"cell_angstrom": [10.5, 10.5, 28.0], "elements": "Si O O O O O O Si O Si O O Si O Si Si O O O O O O O Si O Si Si Si O Si O O Si O Si O O O Si Si O O O O O O Si Si O O O O O O Si Si O O O O O Si Si O O O O Si O Si O Si Hf O O Hf O O Hf Hf Hf O O Hf O O Hf O O O O O O Hf Hf O O Hf O O O O O O O O Hf O O Hf O O Hf Hf O O Hf O O O O O O Hf O Hf O O O Hf O O O Hf Hf Hf Hf O O O O O Hf Hf Li O Al Li O Li O Li O O Li Al Li O", "tags": "11101010101011101001100101010110001111101001011000011100110100110100000121111222111222112121221211121112111222122122121122212111121221212121222211111111111111", "positions_angstrom": [[7.384, 3.773, 15.701], [3.012, 10.376, 10.845], [9.124, 6.685, 16.123], [4.388, 4.452, 6.313], [0.024, 7.751, 11.909], [7.135, 4.186, 6.245], [3.739, 5.683, 12.875], [8.097, 5.47, 6.621], [7.922, 2.028, 12.3], [2.338, 1.19, 6.057], [6.512, 1.367, 10.024], [5.652, 2.505, 7.69], [5.496, 7.24, 9.871], [6.942, 6.459, 10.132], [0.905, 9.219, 15.257], [0.326, 8.301, 8.682], [8.02, 8.415, 11.909], [5.387, 7.601, 8.29], [7.51, 8.94, 7.224], [2.414, 1.776, 12.522], [2.744, 8.037, 11.984], [2.685, 3.723, 8.025], [7.8, 0.941, 7.814], [0.251, 6.123, 11.866], [9.202, 10.196, 5.668], [6.75, 2.391, 11.258], [0.176, 9.542, 6.0], [3.137, 6.487, 11.606], [9.549, 5.746, 5.92], [2.69, 1.456, 10.921], [3.846, 4.488, 15.27], [5.148, 8.707, 6.028], [6.307, 1.23, 8.462], [0.181, 9.492, 7.614], [1.925, 9.216, 11.208], [1.815, 10.345, 14.44], [9.415, 8.24, 9.539], [4.152, 6.434, 10.337], [7.332, 5.045, 9.395], [5.132, 10.328, 6.285], [4.178, 6.023, 17.825], [1.743, 5.409, 6.085], [5.978, 4.854, 8.526], [1.697, 5.753, 11.24], [0.517, 6.892, 7.892], [3.624, 2.151, 9.779], [1.272, 0.789, 13.213], [0.481, 6.482, 6.318], [0.49, 7.967, 5.532], [2.345, 2.781, 5.599], [3.814, 0.568, 5.739], [5.617, 8.465, 10.93], [1.469, 8.63, 9.761], [10.454, 5.364, 13.232], [2.765, 4.144, 6.454], [6.256, 7.944, 6.96], [7.367, 3.835, 10.53], [4.846, 3.655, 17.902], [8.501, 5.274, 8.196], [5.431, 2.27, 12.194], [6.557, 0.323, 5.622], [7.849, 10.387, 6.553], [6.418, 8.496, 12.359], [0.858, 10.171, 12.078], [1.267, 0.123, 5.427], [1.312, 2.011, 10.07], [5.297, 0.058, 7.91], [2.272, 2.344, 8.77], [1.971, 1.234, 7.64], [5.749, 4.013, 7.136], [7.004, 6.656, 6.341], [9.113, 7.648, 11.006], [10.095, 2.23, 22.137], [2.028, 0.39, 18.854], [4.297, 9.095, 17.435], [6.065, 5.472, 18.316], [4.745, 0.963, 18.34], [3.697, 3.978, 22.564], [2.254, 7.477, 21.042], [4.845, 5.726, 22.13], [6.232, 2.251, 18.482], [4.157, 7.356, 15.29], [2.051, 7.575, 18.903], [10.093, 5.729, 22.146], [6.095, 5.728, 20.545], [6.137, 0.476, 22.512], [3.104, 4.148, 17.064], [6.386, 3.386, 14.484], [8.945, 7.48, 22.573], [0.985, 7.683, 14.758], [8.948, 0.486, 22.572], [7.736, 0.756, 14.898], [8.946, 3.977, 22.568], [4.843, 9.224, 22.136], [0.511, 5.66, 18.56], [0.844, 9.222, 20.561], [8.925, 3.97, 15.125], [3.509, 0.439, 17.014], [4.636, 0.711, 15.314], [0.888, 3.98, 22.51], [10.135, 1.855, 16.527], [1.586, 5.934, 16.832], [7.235, 4.007, 18.995], [3.372, 9.226, 20.748], [9.928, 9.736, 15.517], [9.975, 7.567, 18.457], [0.157, 5.87, 15.2], [8.624, 2.23, 20.748], [0.888, 0.479, 22.51], [7.51, 7.479, 21.039], [2.343, 2.232, 17.037], [3.696, 7.477, 22.563], [10.095, 9.228, 22.148], [3.188, 7.544, 17.096], [8.623, 9.231, 20.761], [3.369, 5.727, 20.747], [6.056, 1.36, 13.975], [0.851, 2.228, 20.555], [2.03, 4.122, 18.895], [7.406, 0.621, 18.706], [0.843, 5.732, 20.559], [3.375, 2.226, 20.754], [6.137, 3.984, 22.511], [0.66, 2.186, 18.295], [3.697, 0.475, 22.567], [0.693, 9.277, 18.558], [9.996, 0.346, 18.395], [10.102, 3.982, 18.261], [6.678, 5.168, 16.298], [7.511, 0.48, 21.044], [7.243, 7.073, 18.666], [8.622, 5.73, 20.758], [6.136, 7.474, 22.507], [5.031, 5.859, 14.426], [7.508, 3.98, 21.039], [8.502, 0.506, 16.81], [4.843, 2.227, 22.143], [6.049, 9.831, 13.198], [6.097, 2.234, 20.56], [1.761, 9.244, 16.704], [0.887, 7.479, 22.52], [6.098, 9.223, 20.554], [2.259, 3.977, 21.038], [2.26, 0.476, 21.04], [8.75, 3.798, 12.257], [7.84, 9.096, 16.87], [10.329, 2.839, 15.118], [5.829, 9.658, 18.6], [7.379, 2.513, 16.781], [4.882, 9.168, 14.71], [9.348, 5.959, 10.962], [8.867, 0.877, 13.363], [1.111, 4.014, 15.222], [6.162, 7.201, 13.326], [2.609, 4.051, 13.909], [8.459, 7.603, 17.508], [8.465, 8.61, 15.109], [0.064, 1.734, 13.72]]}, "structure_after_r2SCAN": {"cell_angstrom": [10.5, 10.5, 28.0], "elements": "Si O O O O O O Si O Si O O Si O Si Si O O O O O O O Si O Si Si Si O Si O O Si O Si O O O Si Si O O O O O O Si Si O O O O O O Si Si O O O O O Si Si O O O O Si O Si O Si Hf O O Hf O O Hf Hf Hf O O Hf O O Hf O O O O O O Hf Hf O O Hf O O O O O O O O Hf O O Hf O O Hf Hf O O Hf O O O O O O Hf O Hf O O O Hf O O O Hf Hf Hf Hf O O O O O Hf Hf Li O Al Li O Li O Li O O Li Al Li O", "tags": "11101010101011101001100101010110001111101001011000011100110100110100000121111222111222112121221211121112111222122122121122212111121221212121222211111111111111", "positions_angstrom": [[7.735, 3.786, 15.54], [3.141, 10.318, 10.759], [9.735, 6.498, 16.124], [4.388, 4.452, 6.313], [0.144, 7.77, 11.851], [7.135, 4.186, 6.245], [3.822, 5.57, 12.76], [8.097, 5.47, 6.621], [8.029, 1.951, 12.238], [2.338, 1.19, 6.057], [6.546, 1.332, 10.02], [5.652, 2.505, 7.69], [5.554, 7.242, 9.854], [6.982, 6.454, 10.112], [1.392, 9.248, 15.162], [0.326, 8.301, 8.682], [8.149, 8.483, 11.872], [5.387, 7.601, 8.29], [7.51, 8.94, 7.224], [2.671, 1.771, 12.434], [2.853, 7.978, 11.909], [2.685, 3.723, 8.025], [7.8, 0.941, 7.814], [0.336, 6.12, 11.772], [9.202, 10.196, 5.668], [6.85, 2.39, 11.207], [0.176, 9.542, 6.0], [3.202, 6.423, 11.526], [9.549, 5.746, 5.92], [2.833, 1.402, 10.842], [4.238, 4.273, 15.096], [5.148, 8.707, 6.028], [6.307, 1.23, 8.462], [0.181, 9.492, 7.614], [2.045, 9.169, 11.151], [2.239, 10.404, 14.341], [9.429, 8.293, 9.522], [4.238, 6.401, 10.287], [7.342, 5.034, 9.384], [5.132, 10.328, 6.285], [4.686, 6.041, 17.727], [1.743, 5.409, 6.085], [5.978, 4.854, 8.526], [1.764, 5.744, 11.096], [0.517, 6.892, 7.892], [3.695, 2.124, 9.681], [1.56, 0.779, 13.147], [0.481, 6.482, 6.318], [0.49, 7.967, 5.532], [2.345, 2.781, 5.599], [3.814, 0.568, 5.739], [5.705, 8.496, 10.88], [1.515, 8.623, 9.716], [10.656, 5.446, 13.187], [2.765, 4.144, 6.454], [6.256, 7.944, 6.96], [7.356, 3.812, 10.473], [5.307, 3.657, 17.798], [8.501, 5.274, 8.196], [5.572, 2.255, 12.21], [6.557, 0.323, 5.622], [7.849, 10.387, 6.553], [6.546, 8.452, 12.28], [1.046, 10.151, 12.071], [1.267, 0.123, 5.427], [1.392, 1.959, 10.095], [5.297, 0.058, 7.91], [2.272, 2.344, 8.77], [1.971, 1.234, 7.64], [5.749, 4.013, 7.136], [7.004, 6.656, 6.341], [9.219, 7.674, 10.987], [10.606, 2.229, 21.956], [2.521, 0.387, 18.694], [4.855, 9.09, 16.98], [6.573, 5.476, 18.184], [5.205, 0.895, 18.235], [4.208, 3.978, 22.383], [2.765, 7.476, 20.861], [5.356, 5.726, 21.949], [6.653, 2.237, 18.316], [4.587, 7.112, 15.152], [2.544, 7.585, 18.724], [10.604, 5.728, 21.965], [6.606, 5.727, 20.364], [6.648, 0.476, 22.33], [3.589, 4.145, 16.95], [6.794, 3.612, 14.206], [9.456, 7.479, 22.392], [1.539, 7.736, 14.629], [9.459, 0.485, 22.391], [8.143, 0.581, 14.705], [9.457, 3.977, 22.386], [5.354, 9.224, 21.955], [0.974, 5.693, 18.376], [1.355, 9.222, 20.38], [9.227, 3.82, 14.871], [3.933, 0.445, 16.914], [5.045, 0.88, 15.256], [1.399, 3.98, 22.329], [10.521, 1.905, 16.41], [2.142, 5.898, 16.678], [7.726, 3.965, 18.811], [3.883, 9.225, 20.567], [10.412, 9.725, 15.464], [10.452, 7.612, 18.31], [0.728, 5.933, 15.037], [9.135, 2.229, 20.567], [1.399, 0.478, 22.329], [8.021, 7.478, 20.858], [2.773, 2.248, 16.884], [4.207, 7.476, 22.382], [10.606, 9.228, 21.966], [3.69, 7.505, 16.923], [9.134, 9.23, 20.58], [3.88, 5.727, 20.566], [6.395, 1.241, 13.848], [1.362, 2.227, 20.374], [2.493, 4.122, 18.735], [7.89, 0.63, 18.507], [1.354, 5.731, 20.378], [3.886, 2.225, 20.573], [6.648, 3.983, 22.33], [1.12, 2.21, 18.146], [4.208, 0.474, 22.386], [1.165, 9.281, 18.396], [10.474, 0.347, 18.235], [10.582, 4.001, 18.121], [7.171, 5.156, 16.227], [8.022, 0.479, 20.863], [7.751, 7.087, 18.488], [9.133, 5.73, 20.576], [6.647, 7.473, 22.325], [5.319, 5.629, 14.128], [8.019, 3.98, 20.858], [8.949, 0.521, 16.682], [5.354, 2.226, 21.962], [6.214, 9.738, 13.217], [6.608, 2.233, 20.379], [2.268, 9.267, 16.581], [1.398, 7.479, 22.339], [6.608, 9.222, 20.372], [2.77, 3.976, 20.857], [2.771, 0.475, 20.859], [8.462, 3.546, 13.122], [8.279, 9.073, 16.682], [10.703, 2.859, 14.982], [6.409, 9.612, 18.35], [7.663, 2.443, 16.505], [5.399, 8.957, 14.998], [9.422, 6.004, 10.908], [9.212, 0.861, 13.086], [1.486, 4.014, 15.03], [6.357, 7.055, 13.085], [2.963, 3.783, 13.748], [8.957, 7.594, 17.303], [8.705, 9.097, 14.792], [0.349, 1.709, 13.634]]}, "run_times": ["melt and quench of 2 cells with the learned potential PET-MAD, 64 runs (158 atoms): 1,994 to 8,509 s each on 4 vCPUs (AMD EPYC, Intel Xeon).", "r²SCAN relaxation, 126 runs (158 atoms): 89 to 1,089 s each on 16 vCPUs (AMD EPYC, Intel Xeon).", "HSE06 single point, 4 runs (158 atoms): 384 to 628 s each on 16 vCPUs (AMD EPYC, Intel Xeon)."]}